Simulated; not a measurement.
{"formula": "MnGe2O6", "space_group": "P4_2/mnm", "property": "phonon spectrum", "method": {"name": "harmonic phonons by finite displacements in r²SCAN+U", "program": "The DFT code for the forces and phonopy 4.13 for the interpolation, with our own scripts for the force constants and sums", "known_error": "In our tests of r²SCAN on magnetic insulators, mostly with a U, the highest optical frequency at Γ, without any longitudinal shift, was typically 1% from the measured one and at worst 35% (17 crystals), and the entropy, which lacks the spins' part, up to 22% too low (4)."}, "notes": ["The force constants are from frozen waves at 6 distinct wavevectors, on a superlattice that is at least 8 Å across.", "The LO–TO splitting is from Born charges and ε∞ found by perturbation theory with PBEsol+U, on the crystal as relaxed in PBEsol+U, with a U of 3.9 eV on Mn, so the longitudinal modes and the highest frequency are less sure than the rest.", "On a superlattice under 10 Å across the displacements may be off by 5% or more, since it has few of the long waves on which they rest.", "The sums over the modes are given whether or not the crystal survives to each temperature, and leave out anharmonicity, thermal expansion and the spins' part.", "An instability between the calculated wavevectors could be missed, as could a weak one to a uniform strain.", "The Debye temperature is that of a Debye spectrum with the same mean frequency, and can lie far from the usual one, which rests on the sound waves.", "The dispersion's lines are in the reciprocal axes of the conventional cell, and run from Γ up to the wave that doubles the primitive cell. A point with * is interpolated, which is least sure for the lowest branches, and can make a real mode imaginary. At ζ = 0 the longitudinal modes have their shift for that direction. On a superlattice under 10 Å across, a low mode with * can be off by half or more, as one was in our test of HfVGe.", "The remaining notes are on the crystal's structure and ground state.", "In our tests on oxides, the gap in r²SCAN with a U missed measured ones by 0.5 eV on average, and was about as often too wide as too narrow.", "r²SCAN+U can choose the wrong magnetic order, or give one to a crystal that really has none."], "values": {"has_imaginary_modes": false, "highest_frequency_cm-1": 831, "optical_frequencies_at_gamma_cm-1": [155, 160, 160, 183, 183, 220, 270, 273, 273, 282, 293, 293, 323, 326, 326, 329, 329, 352, 358, 358, 365, 376, 376, 403, 406, 414, 455, 526, 532, 532, 533, 533, 578, 578, 597, 603, 603, 625, 625, 638, 645, 657, 657, 677, 685, 691, 751, 763, 786, 802, 830], "frequencies_at_zone_boundary_cm-1": {"Z": [93, 93, 101, 101, 183, 183, 196, 196, 215, 215, 244, 244, 285, 285, 307, 307, 320, 320, 334, 334, 351, 351, 356, 356, 382, 382, 419, 419, 444, 444, 526, 526, 531, 531, 573, 573, 615, 615, 619, 619, 622, 622, 654, 654, 660, 660, 686, 686, 757, 757, 774, 774, 821, 821], "M": [141, 141, 168, 168, 179, 179, 202, 202, 247, 247, 251, 251, 315, 315, 315, 315, 325, 325, 326, 326, 345, 345, 361, 361, 379, 379, 399, 399, 421, 421, 525, 525, 541, 541, 574, 574, 582, 582, 589, 589, 603, 603, 606, 606, 640, 640, 665, 665, 784, 784, 794, 794, 809, 809], "A": [151, 151, 155, 155, 190, 190, 241, 241, 269, 269, 277, 277, 286, 286, 290, 290, 315, 315, 315, 315, 323, 323, 328, 328, 382, 382, 433, 433, 435, 435, 529, 529, 540, 540, 565, 565, 581, 581, 583, 583, 599, 599, 625, 625, 638, 638, 661, 661, 778, 778, 799, 799, 809, 809], "X": [166, 166, 195, 195, 201, 201, 211, 211, 211, 211, 235, 235, 264, 264, 293, 293, 301, 301, 340, 340, 361, 361, 367, 367, 388, 388, 411, 411, 434, 434, 514, 514, 550, 550, 558, 558, 578, 578, 585, 585, 632, 632, 662, 662, 692, 692, 707, 707, 751, 751, 779, 779, 825, 825], "R": [179, 179, 188, 188, 199, 199, 211, 211, 222, 222, 238, 238, 287, 287, 302, 302, 304, 304, 323, 323, 335, 335, 340, 340, 401, 401, 402, 402, 454, 454, 524, 524, 531, 531, 562, 562, 569, 569, 602, 602, 626, 626, 684, 684, 684, 684, 695, 695, 748, 748, 793, 793, 813, 813]}, "dispersion_cm-1": {"(ζ, 0, 0)": {"ζ = 0": [0, 0, 0, 155, 160, 160, 183, 184, 220, 270, 273, 273, 282, 293, 317, 323, 326, 326, 329, 335, 352, 358, 365, 367, 376, 403, 406, 414, 431, 455, 526, 532, 533, 533, 568, 578, 584, 597, 603, 603, 625, 625, 638, 645, 657, 677, 685, 691, 751, 763, 776, 786, 802, 830], "ζ = 1/4*": [94, 118, 138, 160, 173, 188, 196, 199, 208, 248, 251, 262, 275, 285, 291, 315, 318, 325, 331, 346, 349, 349, 375, 379, 384, 397, 397, 414, 435, 443, 523, 528, 544, 552, 557, 567, 568, 578, 582, 615, 620, 628, 647, 660, 672, 678, 709, 709, 746, 753, 776, 788, 807, 831], "ζ = 1/2": [166, 166, 195, 195, 201, 201, 211, 211, 211, 211, 235, 235, 264, 264, 293, 293, 301, 301, 340, 340, 361, 361, 367, 367, 388, 388, 411, 411, 434, 434, 514, 514, 550, 550, 558, 558, 578, 578, 585, 585, 632, 632, 662, 662, 692, 692, 707, 707, 751, 751, 779, 779, 825, 825]}, "(ζ, ζ, 0)": {"ζ = 0": [0, 0, 0, 155, 160, 160, 183, 184, 220, 270, 273, 273, 282, 293, 317, 323, 326, 326, 329, 335, 352, 358, 365, 367, 376, 403, 406, 414, 431, 455, 526, 532, 533, 533, 568, 578, 584, 597, 603, 603, 625, 625, 638, 645, 657, 677, 685, 691, 751, 763, 776, 786, 802, 830], "ζ = 1/4*": [96, 126, 162, 188, 198, 200, 203, 211, 218, 228, 246, 259, 261, 275, 298, 313, 324, 325, 329, 344, 347, 349, 369, 384, 384, 389, 398, 415, 426, 434, 520, 535, 537, 546, 546, 569, 570, 589, 593, 604, 607, 632, 635, 649, 661, 666, 687, 712, 744, 767, 784, 790, 816, 828], "ζ = 1/2": [141, 141, 168, 168, 179, 179, 202, 202, 247, 247, 251, 251, 315, 315, 315, 315, 325, 325, 326, 326, 345, 345, 361, 361, 379, 379, 399, 399, 421, 421, 525, 525, 541, 541, 574, 574, 582, 582, 589, 589, 603, 603, 606, 606, 640, 640, 665, 665, 784, 784, 794, 794, 809, 809]}, "(0, 0, ζ)": {"ζ = 0": [0, 0, 0, 155, 160, 160, 183, 183, 220, 270, 273, 273, 282, 293, 293, 323, 326, 326, 329, 329, 352, 358, 358, 365, 376, 376, 403, 411, 414, 455, 532, 532, 533, 533, 578, 578, 597, 603, 603, 625, 625, 638, 645, 657, 657, 677, 685, 691, 732, 751, 763, 789, 802, 830], "ζ = 1/4*": [50, 50, 94, 136, 136, 167, 201, 201, 234, 235, 258, 258, 272, 303, 303, 316, 320, 320, 333, 333, 334, 357, 357, 379, 379, 382, 390, 423, 429, 452, 527, 527, 535, 535, 574, 574, 604, 610, 610, 624, 624, 633, 650, 656, 656, 671, 684, 690, 744, 754, 769, 781, 810, 827], "ζ = 1/2": [93, 93, 101, 101, 183, 183, 196, 196, 215, 215, 244, 244, 285, 285, 307, 307, 320, 320, 334, 334, 351, 351, 356, 356, 382, 382, 419, 419, 444, 444, 526, 526, 531, 531, 573, 573, 615, 615, 619, 619, 622, 622, 654, 654, 660, 660, 686, 686, 757, 757, 774, 774, 821, 821]}}, "density_of_states": {"bin_width_cm-1": 50, "percent_of_modes": [0, 1, 2, 7, 10, 6, 14, 8, 7, 0, 7, 10, 8, 7, 2, 6, 4]}, "mean_frequency_cm-1": 450, "mean_frequency_by_element_cm-1": {"Mn": 357, "Ge": 279, "O": 523}, "debye_temperature_of_the_mean_frequency_K": 863, "widest_gap_cm-1": 58, "branch_groups": [{"branches": 30, "range_cm-1": [0, 455], "kinetic_energy_percent": {"O": 46, "Ge": 37, "Mn": 17}}, {"branches": 18, "range_cm-1": [513, 724], "kinetic_energy_percent": {"O": 92}}, {"branches": 6, "range_cm-1": [732, 831], "kinetic_energy_percent": {"O": 95}}], "zero_point_energy_meV_per_atom": 83.7, "vibrational_free_energy_meV_per_atom": {"50 K": 84, "100 K": 83, "200 K": 78, "298 K": 68, "600 K": 3, "1000 K": -137}, "vibrational_entropy_J_per_K_mol_atoms": {"50 K": 0.3, "100 K": 1.9, "200 K": 7.5, "298 K": 13.3, "600 K": 27.3, "1000 K": 39.2}, "isochoric_heat_capacity_J_per_K_mol_atoms": {"50 K": 0.9, "100 K": 4.6, "200 K": 12.1, "298 K": 16.9, "600 K": 22.3, "1000 K": 23.9}, "isochoric_specific_heat_at_298_K_J_per_g_K": 0.514, "mean_on_site_force_constant_N_per_m": {"Mn": 486, "Ge": 407, "O": 290}, "rms_displacement_along_one_axis_at_298_K_Å": {"Mn": 0.047, "Ge": 0.05, "O": 0.063}, "rms_displacement_along_one_axis_at_0_K_Å": {"Mn": 0.032, "Ge": 0.032, "O": 0.049}, "rms_displacement_by_axis_at_298_K_Å": {"Mn": {"c": 0.044, "perpendicular to c": 0.049}, "Ge": {"c": 0.045, "perpendicular to c": 0.052}, "O": {"c": 0.055, "perpendicular to c": 0.066}}}, "structure": {"cell": {"a": 4.403, "c": 8.645}, "sites": [["Mn", "2a", 0, 0, 0], ["Ge", "4e", 0, 0, 0.3334], ["O", "4f", 0.3065, 0.3065, 0], ["O", "8j", 0.3059, 0.3059, 0.3322]], "relaxed_in": "r²SCAN+U (U = 1.7 eV on Mn)", "starting_structure": "a calculated one from the Alexandria database"}, "ground_state": {"method": "r²SCAN+U", "program": "dft", "energy_above_hull_meV_per_atom": 0, "magnetic_order": "ferromagnetic"}, "notes_on_the_results": {"notes": ["The optical frequencies at Γ are without the shift of the longitudinal modes, which takes none above the highest.", "The zone's boundary is listed only where a wave doubles the cell. The softest mode there has 57% of its kinetic energy on Ge, 25% on O and 17% on Mn, and moves the atoms mostly perpendicular to c. Ge moves furthest.", "The forces are those of its calculated ferromagnetic order at 0 K.", "The remaining notes are on the crystal's structure and ground state.", "The gap depends on the magnetic order: on the k-points of the final runs in r²SCAN+U, an order with opposed spins at +0.8 meV per Mn has a gap about 0.4 eV wider than the given order's."]}, "run_times": {"this_property": ["r²SCAN+U single point (18 atoms, 128 k-points, spin-polarised): 33 s on 4 vCPUs (AMD EPYC).", "r²SCAN+U single point, 41 runs (spin-polarised): from 16 s (18 atoms, 128 k-points) to 54 s (36 atoms, 64 k-points) on 16 vCPUs (AMD EPYC), summing to 26 min.", "PBEsol+U single point, 3 runs (18 atoms, spin-polarised): from 9 s (75 k-points) to 22 s (288 k-points) on 4 vCPUs (AMD EPYC), summing to 49 s.", "PBEsol+U relaxation (18 atoms, 128 k-points, spin-polarised, 7 steps): 11 s on 16 vCPUs (AMD EPYC).", "PBEsol+U single point with band energies (18 atoms, 216 k-points, bands at 92 k-points, spin-polarised): 15 s on 16 vCPUs (AMD EPYC).", "PBEsol+U single point with band energies, 5 runs (18 atoms, 216 k-points, spin-polarised): from 19 s (bands at 11 k-points) to 20 s (bands at 12 k-points) on 4 vCPUs (AMD EPYC), summing to 96 s.", "PBEsol+U DFPT permittivity and Born charges with their ground state (18 atoms, 128 k-points, further k-points of its own for the field's response, spin-polarised): 67 s on 16 vCPUs (AMD EPYC).", "phonopy, phonon spectrum and thermal properties from given force constants (18 atoms): 3 s on 4 vCPUs (AMD EPYC).", "phonopy, phonon density of states from given force constants (18 atoms): 2 s on 4 vCPUs (AMD EPYC).", "phonopy, phonon dispersion from given force constants (18 atoms): 2 s on 4 vCPUs (AMD EPYC).", "Together these used 7.7 vCPU-hours."]}}